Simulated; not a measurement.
{"formula": "RbAgOsCl6", "space_group": "P1", "property": "electric field gradients and quadrupole couplings", "method": {"name": "r²SCAN+rVV10", "program": "dft", "known_error": "In our tests on 74 crystals, none a known magnet or with a U, 83 quadrupole couplings lay typically 10% from the measured ones, but small ones can be far off, and in four salts with nearly degenerate d orbitals Fe's Mössbauer splittings were mostly 1.6 to 3 times too large."}, "notes": ["The gradients are for atoms at rest. Vzz is the tensor's principal value of largest size. A coupling is the size of eQVzz/h, for the isotope's tabulated quadrupole moment Q (Stone, IAEA, INDC(NDS)-0833, 2021). A site's number counts its element's sites in the structure's order. The gradients are calculated with harder PAW data than usual, which can change the gradients at elements other than Os by about a tenth.", "Spin–orbit coupling is left out, which can move the gradients at and beside Os. In our tests it moved some heavy elements' by next to nothing, and Bi's in Bi₂Se₃ by over half.", "The gradients are those of the magnetic state, whose order, uneven filling of the orbitals or slight distortion can give a site a gradient or an asymmetry that the structure's symmetry forbids. Where it makes a site's atoms differ, the largest is given. An NQR line leaves out the hyperfine field of that order, which would split it.", "The remaining notes are on the crystal's structure and ground state.", "The ground state's band edges weren't searched for again with spin–orbit coupling, so its gap with that may be too wide. The ground state's two gaps alone don't show whether spin–orbit coupling has inverted the bands.", "Without a U, the gap in r²SCAN+rVV10 of a compound with moments on an open d shell can be several times too narrow.", "The magnetic orders were compared without spin–orbit coupling, which is strong on Os, and can change which is lowest.", "r²SCAN+rVV10 can choose the wrong magnetic order, or give one to a crystal that really has none."], "caution": "Some of these results are doubtful; see the notes after them.", "structure": {"cell": {"a": 6.737, "b": 8.533, "c": 17.745, "alpha": 93.03, "beta": 93.21, "gamma": 107.56}, "sites": [["Rb", "1a", 0, 0, 0], ["Rb", "1a", 0.0836, 0.5466, 0.7781], ["Rb", "1a", 0.2434, 0.9219, 0.4721], ["Rb", "1a", 0.5377, 0.5855, 0.2642], ["Ag", "1a", 0.3619, 0.9718, 0.1983], ["Ag", "1a", 0.5729, 0.355, 0.9684], ["Ag", "1a", 0.9055, 0.9022, 0.6882], ["Ag", "1a", 0.9748, 0.3901, 0.5036], ["Os", "1a", 0.1634, 0.5554, 0.0181], ["Os", "1a", 0.4864, 0.0778, 0.7672], ["Os", "1a", 0.5781, 0.5769, 0.5236], ["Os", "1a", 0.8923, 0.0871, 0.2813], ["Cl", "1a", 0.0015, 0.8547, 0.2936], ["Cl", "1a", 0.0443, 0.1809, 0.404], ["Cl", "1a", 0.1047, 0.729, 0.1175], ["Cl", "1a", 0.1686, 0.9694, 0.8226], ["Cl", "1a", 0.2014, 0.3683, 0.9228], ["Cl", "1a", 0.2097, 0.2078, 0.2249], ["Cl", "1a", 0.2939, 0.0089, 0.6501], ["Cl", "1a", 0.3003, 0.5079, 0.6016], ["Cl", "1a", 0.3361, 0.5752, 0.4237], ["Cl", "1a", 0.4007, 0.7734, 0.9711], ["Cl", "1a", 0.4341, 0.4924, 0.0863], ["Cl", "1a", 0.4606, 0.3384, 0.7702], ["Cl", "1a", 0.5431, 0.8202, 0.7644], ["Cl", "1a", 0.5503, 0.2982, 0.5032], ["Cl", "1a", 0.5748, 0.9629, 0.333], ["Cl", "1a", 0.6547, 0.8591, 0.5473], ["Cl", "1a", 0.6717, 0.1377, 0.8876], ["Cl", "1a", 0.729, 0.9711, 0.1609], ["Cl", "1a", 0.8022, 0.1779, 0.7076], ["Cl", "1a", 0.8089, 0.3237, 0.2669], ["Cl", "1a", 0.8267, 0.5913, 0.6249], ["Cl", "1a", 0.8333, 0.6198, 0.4361], ["Cl", "1a", 0.8939, 0.6132, 0.9419], ["Cl", "1a", 0.913, 0.3427, 0.0672]], "relaxed_in": "r²SCAN+rVV10", "starting_structure": "a calculated one from the Alexandria database"}, "values": {"sites": {"Rb1": {"Vzz_1e21_V_per_m2": 4.01, "asymmetry": 0.62, "isotope": "87Rb", "quadrupole_coupling_size_MHz": 12.9, "highest_NQR_line_MHz": 6.87}, "Rb2": {"Vzz_1e21_V_per_m2": 1.72, "asymmetry": 0.47, "isotope": "87Rb", "quadrupole_coupling_size_MHz": 5.56, "highest_NQR_line_MHz": 2.88}, "Rb3": {"Vzz_1e21_V_per_m2": 3.53, "asymmetry": 0.29, "isotope": "87Rb", "quadrupole_coupling_size_MHz": 11.4, "highest_NQR_line_MHz": 5.77}, "Rb4": {"Vzz_1e21_V_per_m2": 3.43, "asymmetry": 0.84, "isotope": "87Rb", "quadrupole_coupling_size_MHz": 11.1, "highest_NQR_line_MHz": 6.17}, "Ag1": {"Vzz_1e21_V_per_m2": 7.5, "asymmetry": 0.59}, "Ag2": {"Vzz_1e21_V_per_m2": 7.24, "asymmetry": 0.56}, "Ag3": {"Vzz_1e21_V_per_m2": 5.6, "asymmetry": 0.31}, "Ag4": {"Vzz_1e21_V_per_m2": -4.81, "asymmetry": 0.94}, "Cl1": {"Vzz_1e21_V_per_m2": 16.2, "asymmetry": 0.22, "isotope": "35Cl", "quadrupole_coupling_size_MHz": 32.0, "highest_NQR_line_MHz": 16.1}, "Cl2": {"Vzz_1e21_V_per_m2": 19.6, "asymmetry": 0.39, "isotope": "35Cl", "quadrupole_coupling_size_MHz": 38.8, "highest_NQR_line_MHz": 19.9}, "Cl3": {"Vzz_1e21_V_per_m2": 18.0, "asymmetry": 0.32, "isotope": "35Cl", "quadrupole_coupling_size_MHz": 35.6, "highest_NQR_line_MHz": 18.1}, "Cl4": {"Vzz_1e21_V_per_m2": 16.5, "asymmetry": 0.04, "isotope": "35Cl", "quadrupole_coupling_size_MHz": 32.5, "highest_NQR_line_MHz": 16.3}, "Cl5": {"Vzz_1e21_V_per_m2": 15.9, "asymmetry": 0.17, "isotope": "35Cl", "quadrupole_coupling_size_MHz": 31.4, "highest_NQR_line_MHz": 15.8}, "Cl6": {"Vzz_1e21_V_per_m2": 17.0, "asymmetry": 0.66, "isotope": "35Cl", "quadrupole_coupling_size_MHz": 33.5, "highest_NQR_line_MHz": 17.9}, "Cl7": {"Vzz_1e21_V_per_m2": 17.1, "asymmetry": 0.19, "isotope": "35Cl", "quadrupole_coupling_size_MHz": 33.7, "highest_NQR_line_MHz": 17.0}, "Cl8": {"Vzz_1e21_V_per_m2": 16.1, "asymmetry": 0.54, "isotope": "35Cl", "quadrupole_coupling_size_MHz": 31.7, "highest_NQR_line_MHz": 16.6}, "Cl9": {"Vzz_1e21_V_per_m2": 17.5, "asymmetry": 0.31, "isotope": "35Cl", "quadrupole_coupling_size_MHz": 34.7, "highest_NQR_line_MHz": 17.6}, "Cl10": {"Vzz_1e21_V_per_m2": 16.2, "asymmetry": 0.09, "isotope": "35Cl", "quadrupole_coupling_size_MHz": 32.0, "highest_NQR_line_MHz": 16.0}, "Cl11": {"Vzz_1e21_V_per_m2": 16.7, "asymmetry": 0.27, "isotope": "35Cl", "quadrupole_coupling_size_MHz": 33.0, "highest_NQR_line_MHz": 16.7}, "Cl12": {"Vzz_1e21_V_per_m2": 17.1, "asymmetry": 0.06, "isotope": "35Cl", "quadrupole_coupling_size_MHz": 33.7, "highest_NQR_line_MHz": 16.9}, "Cl13": {"Vzz_1e21_V_per_m2": 15.8, "asymmetry": 0.38, "isotope": "35Cl", "quadrupole_coupling_size_MHz": 31.3, "highest_NQR_line_MHz": 16.0}, "Cl14": {"Vzz_1e21_V_per_m2": 16.2, "asymmetry": 0.44, "isotope": "35Cl", "quadrupole_coupling_size_MHz": 31.9, "highest_NQR_line_MHz": 16.5}, "Cl15": {"Vzz_1e21_V_per_m2": 16.4, "asymmetry": 0.23, "isotope": "35Cl", "quadrupole_coupling_size_MHz": 32.5, "highest_NQR_line_MHz": 16.4}, "Cl16": {"Vzz_1e21_V_per_m2": 16.6, "asymmetry": 0.08, "isotope": "35Cl", "quadrupole_coupling_size_MHz": 32.7, "highest_NQR_line_MHz": 16.4}, "Cl17": {"Vzz_1e21_V_per_m2": 16.9, "asymmetry": 0.66, "isotope": "35Cl", "quadrupole_coupling_size_MHz": 33.4, "highest_NQR_line_MHz": 17.9}, "Cl18": {"Vzz_1e21_V_per_m2": 15.4, "asymmetry": 0.38, "isotope": "35Cl", "quadrupole_coupling_size_MHz": 30.4, "highest_NQR_line_MHz": 15.5}, "Cl19": {"Vzz_1e21_V_per_m2": 18.1, "asymmetry": 0.55, "isotope": "35Cl", "quadrupole_coupling_size_MHz": 35.7, "highest_NQR_line_MHz": 18.7}, "Cl20": {"Vzz_1e21_V_per_m2": 16.8, "asymmetry": 0.09, "isotope": "35Cl", "quadrupole_coupling_size_MHz": 33.2, "highest_NQR_line_MHz": 16.6}, "Cl21": {"Vzz_1e21_V_per_m2": 16.3, "asymmetry": 0.39, "isotope": "35Cl", "quadrupole_coupling_size_MHz": 32.2, "highest_NQR_line_MHz": 16.5}, "Cl22": {"Vzz_1e21_V_per_m2": 16.5, "asymmetry": 0.25, "isotope": "35Cl", "quadrupole_coupling_size_MHz": 32.7, "highest_NQR_line_MHz": 16.5}, "Cl23": {"Vzz_1e21_V_per_m2": 16.4, "asymmetry": 0.54, "isotope": "35Cl", "quadrupole_coupling_size_MHz": 32.4, "highest_NQR_line_MHz": 17.0}, "Cl24": {"Vzz_1e21_V_per_m2": 15.3, "asymmetry": 0.35, "isotope": "35Cl", "quadrupole_coupling_size_MHz": 30.2, "highest_NQR_line_MHz": 15.4}}}, "ground_state": {"method": "r²SCAN+rVV10", "program": "dft", "energy_above_hull_meV_per_atom": 60, "magnetic_order": "ferrimagnetic"}, "notes_on_the_results": {"notes": ["By Löwdin's projections, Os2's d orbitals hold 6.35 electrons, and dxy + dx²−y² − (dxz + dyz)/2 − dz² is +0.59, with z along the axis of Vzz; Os3's d orbitals hold 6.38 electrons, and dxy + dx²−y² − (dxz + dyz)/2 − dz² is +0.57, with z along the axis of Vzz; Os4's d orbitals hold 6.37 electrons, and dxy + dx²−y² − (dxz + dyz)/2 − dz² is +0.59, with z along the axis of Vzz. These counts move charge from anions to cations, so they compare only between sites with like neighbours, and to about 0.03 electron. A positive imbalance makes Vzz more positive, but uneven p orbitals, which aren't counted, often outweigh it.", "Where the asymmetry is near 1, Vzz's sign and axis say little.", "The remaining notes are on the crystal's structure and ground state.", "The crystal's relaxation began in space group P312 with 9 atoms in the primitive cell, and didn't keep that symmetry.", "Its opposed Os moments are equal, as in an antiferromagnet, and it counts as ferrimagnetic only because no symmetry relates their sites."]}, "run_times": {"this_property": ["r²SCAN+rVV10 single point with electric field gradients (36 atoms, 48 k-points, spin-polarised, 800 eV cutoff): 82 min on 16 vCPUs (Intel Xeon).", "r²SCAN+rVV10 single point (36 atoms, 48 k-points, spin-polarised): 10 min on 16 vCPUs (Intel Xeon).", "Together these used 25 vCPU-hours."]}}